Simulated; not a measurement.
{"property": "core-level binding energies and their shifts (XPS)", "surface": "Si(100)-(2×1), with one OH and one H on each dimer, and every OH on the same side of the row", "species": "XeF2 (xenon difluoride), after a reaction on the surface. It is split into Xe (with no bond to the surface) and 2 × F (bonded to the surface's Si). H2O came loose from the slab. Within the adsorbate 2 Xe–F bonds opened. Within the slab 1 Si–Si, 1 Si–O and 1 O–H bonds opened and 1 Si–O and 1 O–H bonds formed.", "structure_from": "r²SCAN+rVV10 in our DFT code relaxed it, after a search with a learned potential. That search was for the whole adsorbate and met this product on the way, so other products may lie lower, and the barrier to it wasn't calculated. In that functional it lies at -7.21 eV from the clean slab and the free adsorbate.", "series": ["Core levels of the products of the adsorption of fluorinating gases on Si(100)-(2×1), with one OH and one H on each dimer, and every OH on the same side of the row, changing the gas", "Core levels of the products of the adsorption of XeF2 on the hydroxylated (100) faces of Si and Ge, changing the share of Ge", "Core levels of the products of the adsorption of XeF2 on Si(100), changing how the surface is ended"], "slab": "The slab was cut from the bulk crystal, with 7 atomic layers and an H-capped back. The lowest 2 layers and their H are held. The best arrangements from annealing with the learned potential PET-MAD-S were at most 0.01 eV lower in DFT. Here its cell has 56 Si, 24 H, 4 O, Xe and 2 F in all, on 1.18 nm², which makes 0.85 of the added species per nm². The clean face is metastable, as a rearranged form of a slab of 84 atoms lies about 0.8 eV lower in r²SCAN+rVV10.", "definition": "A binding energy is the energy that takes one electron out of that atom's core shell, with the other electrons relaxed and the nuclei held, as in the main line of an X-ray photoelectron spectrum (XPS). It counts from the clean face's vacuum level, with the substrate's own lines held where they are on the clean face, as spectra are aligned in practice. A measured spectrum counts from the sample's Fermi level, and so lies several eV lower, so it's the distances between the lines here, the substrate's included, that compare with one. A shift is this line less the other, so that a positive one is a higher binding energy. Its initial-state part is the change in the depth of the shell's Kohn–Sham level without a hole, and its final-state part is the rest, which is negative where the hole is better screened. Satellites, multiplets and vibrations are left out.", "method": "Plane-wave PAW DFT in VASP 6.6.1, in r²SCAN, HSE06 and PBEsol, all on that one structure, with a cutoff of 450 eV, real-space projectors, Gaussian smearing of 0.05 eV, a shifted 2×2 mesh, and the Coulomb kernel cut off across the vacuum. The PAW files are Si_GW, H, O, Xe_GW and F. Each energy is the difference of two self-consistent total energies, with and without the hole (ΔSCF). The hole is spherical and has no spin, and the rest of the core is frozen. The runs have no spin. The electron leaves the slab. Our own classical correction turns the thin slab, with a hole in every cell, into a thick solid with one hole. It treats the hole as a charge in a layered dielectric (after Komsa and Pasquarello, Phys. Rev. Lett. 110, 095505, 2013), whose permittivity is the slab's own answer to a field in r²SCAN. With a hole the bands' fillings are held, with few or no empty bands, so VASP's warnings of too few bands and of their order are expected. The energy is minimised until a step gains under 3 meV, or for at most 16 steps (twice, if those still gain over 30), in PBEsol from the ground state's orbitals, and then in each other functional from the last one's. That aims at the state which grows out of the ground state, though where the hole pulls an empty level down, electrons can drift into it. HSE06 took one point of that mesh, plus r²SCAN's change from there to the whole mesh. Charges are Bader's, from critic2, and count the hole's own. They're only a rough guide to a shift, since a hole makes its atom's basin swell, and the border between two atoms of one element moves easily. So a species' gain of Bader electrons overstates what the hole draws from the slab, most of all where its atom is bonded to the surface. A bond here is a distance within about 0.4 Å of the sum of two covalent radii.", "scale": "The calculation gives only differences, so each functional is made to match one measured line of each element, which no shift depends on: F 1s at 694.31 eV in HF gas (as given by Beach, 1985); Xe 3d5/2 at 676.7 eV in Xe gas (as given by Schippers et al., 2014); Si 2p3/2 at 107.1 eV in SiH4 gas (our estimate from the 107.3 eV that Ozaki et al., 2016 give for Si 2p, which we take for the doublet's centre); O 1s at 539.9 eV in H2O gas (as given by Ozaki et al., 2016).", "known_errors": "Our lab check was on bare and ended faces of Si, Ge, diamond and SiC, small organic molecules on Si and Ge, and bare III–V faces. r²SCAN missed 31 measured shifts between two lines of one element in one sample by 0.12 eV on average, or 25% of their mean size (HSE06 by 0.12 eV and PBEsol by 0.14 eV), and by 0.6 at most, and had the right sign in 24 of the 25 of 0.2 eV or more. It missed 6 distances between lines of unlike elements by 0.17 eV on average, or 0.06% (HSE06 by 0.16 eV and PBEsol by 0.24 eV), and by 0.3 at most. In a change of those from one species or surface to another it missed by 0.23 eV, or 25% of the changes' mean size. That met our own marks. It had no case like this one, with such a species on this sort of substrate, so these values' errors may be larger. On the molecules by which we chose the PAW files, r²SCAN's shifts differed on average from those of all-electron PySCF, whose whole core relaxes, by 0.03 eV for F (3%; 8 molecules; 0.01 eV in the final-state part alone), 0.04 eV for Xe (1%; 2 molecules; 0.05 eV in the final-state part alone), 0.18 eV for Si (7%; 6 molecules; 0.11 eV in the final-state part alone) and 0.03 eV for O (2%; 8 molecules; 0.05 eV in the final-state part alone). In tests on a few insulators and semiconductors, a line moved by 0.03 eV on average and 0.16 at most with the holes twice as far apart, at the same coverage (21 holes, in PBEsol); by 0.03 eV on average and 0.10 at most with a thicker slab (9 holes, in PBEsol); by 0.01 eV on average and 0.08 at most with a finer k-mesh (15 holes, in PBEsol); by 0.03 eV on average and 0.13 at most with a cutoff of 600 eV and exact projectors (9 holes, in r²SCAN). No shift of a surface species from a free molecule was checked against measurements, and such a one also has the error of the face's vacuum level. The lines are for this coverage, and include the field of the species in the other cells. In three PBEsol tests outside metals, a quarter of the coverage moved a line by 0.14 to 0.37 eV, or 14 to 27% of the species' change to the vacuum level. A line also depends on its structure: bonds 0.02 Å shorter moved one molecule's Hf 4f by 0.22 eV.", "not_calculated": "The lines of 1 further sort of atom in or beside the species.", "substrate": {"about": "Its own lines are of a hole on one atom near the clean slab's middle, which is only 6 Å under its outermost atoms, moved by their initial-state shifts to the mean of that element's atoms there.", "binding_energy_eV": {"Si 2p3/2": {"r²SCAN": 103.57, "HSE06": 103.68, "PBEsol": 103.71}}, "standard_deviation_of_those_atoms'_levels_in_r²SCAN_eV": {"Si": 0.15}, "electronic_permittivity_in_the_slab's_middle_in_r²SCAN": 11.2, "change_of_the_vacuum_level_from_the_clean_face's_in_r²SCAN_eV": 0.53}, "lines": [{"line": "F 1s", "atom": "F1", "which_is": "F, bonded to Si of the surface", "atoms_like_it_with_itself": 2, "bond_lengths_ang": {"surface Si": [1.62]}, "hydrogen_bonds": ["accepted from O, 2.14 Å from the H"], "height_over_the_clean_face's_outermost_heavy_atom_ang": 0.0, "binding_energy_eV": {"r²SCAN": 690.01, "HSE06": 689.94, "PBEsol": 689.96}, "shifts": [{"from": "free XeF2's F bonded to Xe", "eV": {"r²SCAN": -1.33, "HSE06": -1.28, "PBEsol": -1.5}, "initial-state_part_in_r²SCAN_eV": -0.07, "final-state_part_in_r²SCAN_eV": -1.26}], "in_r²SCAN": {"bader_charge_without_and_with_the_hole_e": [-0.87, -0.07], "species'_gain_of_bader_electrons_with_the_hole": 0.19, "range_of_the_like_atoms'_initial-state_shifts_from_this_one_eV": [0.0, 0.14], "correction_for_the_hole's_images_already_included_eV": 2.62}}, {"line": "Xe 3d5/2", "atom": "Xe2", "which_is": "Xe (which has no bond to the surface)", "atoms_like_it_with_itself": 1, "height_over_the_clean_face's_outermost_heavy_atom_ang": 2.1, "binding_energy_eV": {"r²SCAN": 674.86, "HSE06": 674.85, "PBEsol": 674.83}, "shifts": [{"from": "free XeF2's Xe bonded to 2 F", "eV": {"r²SCAN": -4.75, "HSE06": -4.98, "PBEsol": -4.65}, "initial-state_part_in_r²SCAN_eV": -3.66, "final-state_part_in_r²SCAN_eV": -1.09}], "in_r²SCAN": {"bader_charge_without_and_with_the_hole_e": [0.01, 0.97], "species'_gain_of_bader_electrons_with_the_hole": 0.08, "correction_for_the_hole's_images_already_included_eV": 3.26}}, {"line": "Si 2p3/2", "atom": "Si3", "which_is": "surface Si bonded to O and 2 Si, and to F of the species", "atoms_like_it_with_itself": 1, "bond_lengths_ang": {"O": [1.64], "Si": [2.34, 2.35], "species F": [1.61]}, "height_over_the_clean_face's_outermost_heavy_atom_ang": -1.5, "binding_energy_eV": {"r²SCAN": 105.65, "HSE06": 105.74, "PBEsol": 105.57}, "shifts": [{"from": "the substrate's own line", "eV": {"r²SCAN": 2.08, "HSE06": 2.06, "PBEsol": 1.86}, "initial-state_part_in_r²SCAN_eV": 1.26, "final-state_part_in_r²SCAN_eV": 0.82}], "in_r²SCAN": {"bader_charge_without_and_with_the_hole_e": [1.52, 0.89], "correction_for_the_hole's_images_already_included_eV": 2.41}}, {"line": "O 1s", "atom": "O4", "which_is": "surface O bonded to 2 Si", "atoms_like_it_with_itself": 1, "bond_lengths_ang": {"Si": [1.64, 1.67]}, "hydrogen_bonds": ["accepted from O, 2.21 Å from the H"], "height_over_the_clean_face's_outermost_heavy_atom_ang": -0.9, "binding_energy_eV": {"r²SCAN": 535.95, "HSE06": 535.89, "PBEsol": 535.96}, "in_r²SCAN": {"bader_charge_without_and_with_the_hole_e": [-1.63, -0.95], "correction_for_the_hole's_images_already_included_eV": 2.48}}, {"line": "Si 2p3/2", "atom": "Si5", "which_is": "surface Si bonded to 3 Si, and to F of the species", "atoms_like_it_with_itself": 1, "bond_lengths_ang": {"Si": [2.35, 2.36, 2.41], "species F": [1.62]}, "height_over_the_clean_face's_outermost_heavy_atom_ang": -1.5, "binding_energy_eV": {"r²SCAN": 104.85, "HSE06": 104.96, "PBEsol": 104.86}, "shifts": [{"from": "the substrate's own line", "eV": {"r²SCAN": 1.28, "HSE06": 1.28, "PBEsol": 1.15}, "initial-state_part_in_r²SCAN_eV": 0.87, "final-state_part_in_r²SCAN_eV": 0.41}], "in_r²SCAN": {"bader_charge_without_and_with_the_hole_e": [0.8, -0.25], "correction_for_the_hole's_images_already_included_eV": 2.39}}, {"line": "O 1s", "atom": "O6", "which_is": "surface O bonded to 2 H", "atoms_like_it_with_itself": 1, "bond_lengths_ang": {"H": [0.96, 0.96]}, "hydrogen_bonds": ["donated to O, 2.21 Å from the H", "donated to F, 2.14 Å from the H"], "height_over_the_clean_face's_outermost_heavy_atom_ang": 1.0, "binding_energy_eV": {"r²SCAN": 537.18, "HSE06": 537.15, "PBEsol": 537.08}, "in_r²SCAN": {"bader_charge_without_and_with_the_hole_e": [-1.3, null], "correction_for_the_hole's_images_already_included_eV": 2.96}}], "agreement_of_the_functionals": {"shifts_whose_sign_they_agree_on": 4, "shifts_whose_sign_they_disagree_on": 0, "their_mean_span": "0.23 eV, or 10% of the shifts' mean size"}, "clean_face's_top_atoms'_binding_energies_in_r²SCAN_eV": ["O bonded to H and Si, 0.0 Å deep: 536.60", "Si bonded to O and 3 Si, 1.5 Å deep: 104.55", "Si bonded to H and 3 Si, 1.5 Å deep: 103.77", "Si bonded to 4 Si, 2.8 Å deep: 103.48"], "structure": {"about": "In Å, with z along the outward normal. The atoms with lines are numbered, and the rest of the species and the slab's nearest atoms follow.", "cell_ang": [[10.872, 0.0, 0.0], [0.0, 10.872, 0.0], [0.0, 0.0, 23.0]], "atoms": ["F1 0.00 0.00 0.00", "Xe2 -2.85 0.29 2.10", "Si3 -2.62 -3.00 -1.46", "O4 -1.58 -4.11 -0.86", "Si5 0.40 -0.48 -1.50", "O6 0.01 -2.64 1.06", "F -3.29 -2.36 -0.15", "H -0.85 -3.06 0.94", "H -0.18 -1.72 1.26", "Si -0.41 -5.17 -1.40", "Si -4.23 -4.13 -2.73", "Si -1.44 -1.37 -2.69", "Si 1.29 1.33 -2.71", "Si 2.10 -2.19 -1.46", "H 0.19 -5.79 -0.19", "H 2.53 -2.53 -0.08", "Si -1.56 -6.74 -2.72", "Si 1.18 -3.99 -2.68", "H -3.02 2.90 -0.10", "H -5.18 -5.15 0.63", "H -5.72 0.16 -0.10", "Si -0.15 -2.71 -4.15", "Si 2.58 0.03 -4.20"]}, "run_times": ["the ground state of a slab in VASP, in PBEsol and then r²SCAN, with its answer to a field (87 atoms): 471 s on 16 vCPUs (AMD EPYC).", "the ground state of a slab in VASP, in PBEsol and then r²SCAN and then HSE06 (87 atoms): 605 s on 16 vCPUs (Intel Xeon).", "a core hole of a slab in VASP, in PBEsol and then r²SCAN, 6 runs (87 atoms): 238 to 668 s each on 16 vCPUs (AMD EPYC, Intel Xeon).", "a core hole of a slab in VASP, in PBEsol and then r²SCAN and then HSE06, 6 runs (87 atoms): 309 to 760 s each on 16 vCPUs (AMD EPYC, Intel Xeon)."]}